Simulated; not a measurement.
{"formula": "Li3VO4·8H2O", "space_group": "P1", "property": "relaxed structure and formation energy", "method": {"name": "r²SCAN+rVV10", "program": "dft", "known_error": "On molecular and organic crystals with hydrogen in our tests, none with a Hubbard U, it put 14 formation energies 0.1 eV per atom below their measured enthalpies, and made volumes 5% too small, on average. Its competing phases and elements may have used any of our builds. Put on one zero, their energies agreed within 0.13 meV per atom in nine of ten, but about one magnetic run in fifty ended in another state."}, "notes": ["A learned potential took the relaxation's first steps, and DFT finished it. No distortion of lower symmetry was looked for, except any that an order of spins or orbitals brings, so the crystal may be unstable against one.", "The hull is built from a list of measured and predicted phases of these elements, in the same method. Most of those were relaxed by a learned potential and then loosely by DFT, which in a few left the potential's cell as it was.", "In our tests the cohesive energies of 22 transition metals missed by 0.4 eV per atom on average, and a compound carries its elements' errors in proportion.", "The formation energy leaves out zero-point energy, which matters with so much hydrogen.", "A label such as Li1 counts that element's sites, in the structure's order.", "The formation energy is relative to bcc Li, bcc V, O₂ molecules and H₂ molecules.", "In a chromate or an alkali metal's vanadate, the gap in r²SCAN+rVV10 can be too wide, as four were by 15 to 23% in our tests."], "values": {"formation_energy_eV_per_atom": -1.446, "energy_above_hull_meV_per_atom": 0, "cohesive_energy_eV_per_atom": 3.99, "band_gap_eV": 4.51, "gap_is_direct": true, "least_direct_gap_eV": 4.51, "density_g_per_cm3": 1.7, "volume_Å3_per_atom": 8.53, "magnetic_order": "none", "dimensions_of_bonding": 1, "is_polar": true, "nearest_neighbours_Å": {"O–H": 0.99, "V–O": 1.71, "Li–O": 1.92}, "neighbours": {"Li1, Li2 and Li3": "4 O at 1.92 to 1.97 Å [LiO₄ tetrahedron, angles 103 to 123°]", "V": "4 O (2 at 1.71 and 2 at 1.72 Å) [VO₄ tetrahedron]", "O1, O2, O3, O4, O9 and O10": "2 H at 0.99 to 1.00 Å (104 to 108° apart) and 1 Li at 1.92 to 1.95 Å", "O5 and O11": "2 H at 0.99 to 1.00 Å (105° apart) and 2 Li at 1.93 to 1.97 Å (Li–O–Li 123 to 124°)", "O6 and O12": "2 H at 1.67 to 1.70 Å (bonded to other atoms), 1 V at 1.71 to 1.72 Å and 1 Li at 1.94 to 1.95 Å", "O7 and O8": "3 H at 1.62 to 1.66 Å (bonded to other atoms) and 1 V at 1.71 to 1.72 Å", "H1, H2, H3, H4, H5, H6, H7, H8, H9, H10, H11, H12, H13, H14, H15 and H16": "1 O at 0.99 to 1.00 Å, facing 1 O at 1.62 to 1.71 Å (O–H···O 170 to 178°)"}, "shortest_distances_of_other_pairs_Å": {"Li–V": 3.36, "Li–Li": 3.44}, "lowest_mixture_of_other_formulas": [{"formula": "H2O", "space_group": "R-3", "share_of_atoms": 0.75, "formation_energy_eV_per_atom": -1.067, "structure_is_from": "the Materials Project"}, {"formula": "Li3VO4", "space_group": "Pmn2_1", "share_of_atoms": 0.25, "formation_energy_eV_per_atom": -2.575, "structure_is_from": "the Materials Project"}], "energy_above_that_mixture_meV_per_atom": -2}, "structure": {"cell": {"a": 5.859, "b": 6.448, "c": 7.229, "alpha": 88.92, "beta": 89.54, "gamma": 88.95}, "sites": [["Li", "1a", 0, 0, 0], ["Li", "1a", 0.0929, 0.6165, 0.4833], ["Li", "1a", 0.5005, 0.1096, 0.7679], ["V", "1a", 0.5861, 0.4913, 0.2692], ["O", "1a", 0.0109, 0.4978, 0.7251], ["O", "1a", 0.0135, 0.911, 0.4967], ["O", "1a", 0.0862, 0.1641, 0.2063], ["O", "1a", 0.0871, 0.7135, 0.0332], ["O", "1a", 0.166, 0.1067, 0.7874], ["O", "1a", 0.4223, 0.5956, 0.4433], ["O", "1a", 0.523, 0.6169, 0.0643], ["O", "1a", 0.523, 0.2338, 0.25], ["O", "1a", 0.5633, 0.9733, 0.5354], ["O", "1a", 0.5668, 0.4042, 0.7547], ["O", "1a", 0.6655, -0.0041, 0.9816], ["O", "1a", 0.8719, 0.5117, 0.3106], ["H", "1a", 0.0373, 0.5794, 0.8374], ["H", "1a", 0.0469, 0.9996, 0.3866], ["H", "1a", 0.1147, 0.0334, 0.6757], ["H", "1a", 0.1188, 0.2533, 0.7661], ["H", "1a", 0.2513, 0.1968, 0.2172], ["H", "1a", 0.2521, 0.6789, 0.0523], ["H", "1a", 0.4992, 0.482, 0.6482], ["H", "1a", 0.4997, 0.8379, 0.5005], ["H", "1a", 0.538, 0.486, 0.8683], ["H", "1a", 0.541, 0.0693, 0.4269], ["H", "1a", 0.6115, 0.0846, 0.086], ["H", "1a", 0.6153, 0.8529, 0.0143], ["H", "1a", 0.8461, 0.9268, 0.5139], ["H", "1a", 0.8467, 0.4645, 0.73], ["H", "1a", 1.0018, 0.2916, 0.2442], ["H", "1a", 1.0032, 0.6399, 0.1337]], "relaxed_in": "r²SCAN+rVV10", "before_relaxation": {"source": "a calculated one from the Materials Project", "space_group": "P1", "cell": {"a": 5.983, "b": 6.517, "c": 7.338, "alpha": 89.51, "beta": 89.36, "gamma": 89.21}, "sites": [["Li", "1a", 0, 0, 0], ["Li", "1a", 0.0978, 0.613, 0.4788], ["Li", "1a", 0.5013, 0.1129, 0.7713], ["V", "1a", 0.5839, 0.4952, 0.2667], ["O", "1a", 0.0155, 0.492, 0.7213], ["O", "1a", 0.0157, 0.9102, 0.5056], ["O", "1a", 0.0819, 0.1567, 0.2173], ["O", "1a", 0.0836, 0.7103, 0.026], ["O", "1a", 0.1682, 0.1086, 0.7898], ["O", "1a", 0.4308, 0.5989, 0.449], ["O", "1a", 0.5119, 0.6257, 0.0659], ["O", "1a", 0.5126, 0.2362, 0.2504], ["O", "1a", 0.5741, 0.9781, 0.5382], ["O", "1a", 0.5748, 0.411, 0.7558], ["O", "1a", 0.6654, 0.001, 0.9849], ["O", "1a", 0.8724, 0.5126, 0.2971], ["H", "1a", 0.0426, 0.5784, 0.8317], ["H", "1a", 0.0478, 0.9986, 0.3954], ["H", "1a", 0.1147, 0.0304, 0.6805], ["H", "1a", 0.1172, 0.254, 0.7669], ["H", "1a", 0.2448, 0.1942, 0.2229], ["H", "1a", 0.2474, 0.6806, 0.0497], ["H", "1a", 0.5045, 0.4852, 0.65], ["H", "1a", 0.5104, 0.8414, 0.5049], ["H", "1a", 0.5406, 0.4919, 0.8698], ["H", "1a", 0.5482, 0.0754, 0.4325], ["H", "1a", 0.609, 0.0903, 0.0884], ["H", "1a", 0.6119, 0.8585, 0.0159], ["H", "1a", 0.8497, 0.9273, 0.5242], ["H", "1a", 0.8513, 0.4624, 0.7273], ["H", "1a", 0.9954, 0.2866, 0.247], ["H", "1a", 0.9973, 0.6383, 0.1262]]}}, "notes_on_the_results": {"notes": ["Through their 4 O, Li1 and Li3 each share corners with 2 Li (Li–O–Li 123 to 124°). Through its 4 O, Li2 shares corners with 2 V. Through its 4 O, V shares corners with 2 Li.", "The strongest bonds, judged by their lengths, form chains, and the shortest contact between those is O–H at 1.62 Å. Between atoms other than H it is O–O at 2.62 Å.", "Another structure of this formula, one from the Materials Project in space group Pc, lies 3 meV per atom above the crystal, which counts as a tie, and has nearly the same volume.", "The relaxed crystal is itself among the listed phases, one from the Materials Project, and the Materials Project or the COD lists a sample in its space group.", "No moments survive from a start with parallel spins.", "The band gap is direct, at the zone-boundary point k = (0.5, 0.5, 0). The conduction bands are as low at the zone-boundary point k = (0.5, 0.5, 0.5), to within 0.01 eV. Here k is in the reciprocal axes of the conventional cell."]}, "run_times": {"relaxation_and_ground_state": ["The learned potential PET-OMat, first guess at the structure, which DFT may not use (32 atoms): 12 s on 4 vCPUs (Intel Xeon).", "r²SCAN+rVV10 single point (32 atoms, 36 k-points, spin-polarised): 9 s on 16 vCPUs (AMD EPYC).", "r²SCAN+rVV10 relaxation, 2 runs (32 atoms): 17 s (144 k-points, 2 steps) and 18 s (36 k-points, 7 steps) on 16 vCPUs (AMD EPYC).", "r²SCAN+rVV10 single point with band energies, 2 runs (32 atoms, 36 k-points): 13 s (bands at 68 k-points) and 23 s (bands at 129 k-points) on 16 vCPUs (AMD EPYC).", "Together these used 22 vCPU-minutes."]}}